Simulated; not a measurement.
{"material": "amorphous Zr₀.₆La₀.₄O₁.₈ on GaN", "family": "amorphous insulators on GaN and silicon carbide", "design": {"channel": "GaN", "host": "Zr", "guest": "La", "share": 0.4, "nitrogen": 0}, "what": "one periodic stack of amorphous Zr₀.₆La₀.₄O₁.₈ and GaN(0001), with two interfaces", "formula": "Ga120La14Zr21H18N120O72", "method": "Quenched from the melt with the learned potential PET-MAD, and partly relaxed in r²SCAN with the channel's inner planes held. The barriers use this stack's line-up, HSE06 edges for the channel, and dielectric-dependent PBE0 edges for the vibrating glass. The channel is two mirrored halves, whose backs are capped with hydrogen and face each other across a gap.", "check_against_measurements": {"summary": "Barriers for holes were compared with 18 photoemission values from three groups, mostly of simple oxides on GaN. A change of insulator within one group's values was 0.63 eV off, against 1.03 eV for predicting no change, but among the metal oxides alone it was hardly better than predicting no change. Barriers for electrons failed the same check (1.6 eV off, no better than no change), and oxynitrides, the interface's own dipole and the other properties are unchecked.", "properties": {"barrier for holes": {"bar": "missed, with an error in a change of 0.63 eV, where 0.5 was allowed and predicting no change gives 1.03", "least_change_taken_as_resolved": "0.65 eV"}}, "failed": {"barrier for electrons": "an error in a change of 1.63 eV, against a bar of 0.50 and 1.60 for predicting no change"}}, "known_limit": "Against 12 measured cases on GaN and SiC, ten of this method's conduction edges were within about 0.8 eV, as often high as low. MgO's was about 3 eV too low, and that of an oxide of Al and Ti 1.5 eV too high. So a change in the barrier for electrons between insulators was no better than predicting none.", "caveats": ["By our own rule, a cell is partly crystallised if its cations' strongest Bragg peak is over half a perfect crystal's. Glassy ones have 0.15 to 0.4 of it, and some lie between.", "The hybrid's gaps of these glasses can miss those of real films by about 2 eV either way. Silica's is 9.9 eV against a measured 8.9 (Afanas'ev and Stesmans, 2000), and MgO's barriers on GaN are 2.3 eV for holes and 0.1 for electrons, against a measured 1.2 and 2.8 (Supardan and colleagues, 2019)."], "against_photoemission": "This very pair wasn't compared. In the check's ZrO₂ on GaN, the insulator's conduction edge over the channel's valence edge is 0.32 eV below one group's measured value, and the barrier for holes is 0.75 eV above one group's measured value. This design may miss by another amount.", "quench_ps": 13.8, "partly_crystallised": false, "strongest_bragg_peak_of_the_cations": 0.495, "barriers_ev": {"electrons": 1.936, "holes": 0.442}, "r2scan_gap_at_one_k_point_ev": 2.167, "largest_force_left_ev_angstrom": 0.399, "structure_from_learned_potential": {"lattice_angstrom": [[9.567, 5.524, 0.0], [-9.567, 5.524, 0.0], [0.0, 0.0, 45.505]], "sites_fractional": [["Ga", 0.996, 0.4982, 0.618], ["Ga", 0.1643, 0.8372, 0.6188], ["Ga", 0.0012, 0.0033, 0.6196], ["Ga", 0.1675, 0.3367, 0.6186], ["Ga", 0.3312, 0.6647, 0.6087], ["Ga", 0.3311, 0.1627, 0.6164], ["Ga", 0.4986, 0.4962, 0.616], ["Ga", 0.6646, 0.8268, 0.6138], ["Ga", 0.5003, 0.9968, 0.6153], ["Ga", 0.6602, 0.3285, 0.6168], ["Ga", 0.8349, 0.6661, 0.6155], ["Ga", 0.8347, 0.174, 0.6152], ["N", 0.1636, 0.6675, 0.6042], ["N", 0.3318, 0.9952, 0.6024], ["N", 0.1663, 0.1693, 0.6036], ["N", 0.3342, 0.4996, 0.6016], ["N", 0.4992, 0.8308, 0.6012], ["N", 0.4963, 0.3296, 0.6023], ["N", 0.6661, 0.6614, 0.6013], ["N", 0.8325, 0.0014, 0.604], ["N", 0.6643, 0.1652, 0.6016], ["N", 0.8296, 0.4955, 0.6027], ["N", 0.9997, 0.8371, 0.6029], ["N", 0.0041, 0.3383, 0.6025], ["Ga", 0.1639, 0.667, 0.5593], ["Ga", 0.3327, 0.9991, 0.5596], ["Ga", 0.1663, 0.1668, 0.5603], ["Ga", 0.3333, 0.4978, 0.5585], ["Ga", 0.5013, 0.8347, 0.558], ["Ga", 0.4997, 0.3324, 0.5595], ["Ga", 0.6667, 0.6653, 0.5589], ["Ga", 0.8347, 0.0009, 0.56], ["Ga", 0.6666, 0.167, 0.5591], ["Ga", 0.8324, 0.4989, 0.5597], ["Ga", 0.0001, 0.8347, 0.56], ["Ga", 0.0013, 0.3346, 0.5597], ["N", 0.0, 0.5, 0.5454], ["N", 0.1667, 0.8333, 0.5454], ["N", 0.0, 0.0, 0.5454], ["N", 0.1667, 0.3333, 0.5454], ["N", 0.3333, 0.6667, 0.5454], ["N", 0.3333, 0.1667, 0.5454], ["N", 0.5, 0.5, 0.5454], ["N", 0.6667, 0.8333, 0.5454], ["N", 0.5, 0.0, 0.5454], ["N", 0.6667, 0.3333, 0.5454], ["N", 0.8333, 0.6667, 0.5454], ["N", 0.8333, 0.1667, 0.5454], ["Ga", 0.0, 0.5, 0.5024], ["Ga", 0.1667, 0.8333, 0.5024], ["Ga", 0.0, 0.0, 0.5024], ["Ga", 0.1667, 0.3333, 0.5024], ["Ga", 0.3333, 0.6667, 0.5024], ["Ga", 0.3333, 0.1667, 0.5024], ["Ga", 0.5, 0.5, 0.5024], ["Ga", 0.6667, 0.8333, 0.5024], ["Ga", 0.5, 0.0, 0.5024], ["Ga", 0.6667, 0.3333, 0.5024], ["Ga", 0.8333, 0.6667, 0.5024], ["Ga", 0.8333, 0.1667, 0.5024], ["N", 0.1667, 0.6667, 0.4884], ["N", 0.3333, 1.0, 0.4884], ["N", 0.1667, 0.1667, 0.4884], ["N", 0.3333, 0.5, 0.4884], ["N", 0.5, 0.8333, 0.4884], ["N", 0.5, 0.3333, 0.4884], ["N", 0.6667, 0.6667, 0.4884], ["N", 0.8333, 1.0, 0.4884], ["N", 0.6667, 0.1667, 0.4884], ["N", 0.8333, 0.5, 0.4884], ["N", 0.0, 0.8333, 0.4884], ["N", 1.0, 0.3333, 0.4884], ["Ga", 0.1667, 0.6667, 0.4454], ["Ga", 0.3333, 1.0, 0.4454], ["Ga", 0.1667, 0.1667, 0.4454], ["Ga", 0.3333, 0.5, 0.4454], ["Ga", 0.5, 0.8333, 0.4454], ["Ga", 0.5, 0.3333, 0.4454], ["Ga", 0.6667, 0.6667, 0.4454], ["Ga", 0.8333, 1.0, 0.4454], ["Ga", 0.6667, 0.1667, 0.4454], ["Ga", 0.8333, 0.5, 0.4454], ["Ga", 0.0, 0.8333, 0.4454], ["Ga", 1.0, 0.3333, 0.4454], ["N", 0.0, 0.5, 0.4313], ["N", 0.1667, 0.8333, 0.4313], ["N", 0.0, 0.0, 0.4313], ["N", 0.1667, 0.3333, 0.4313], ["N", 0.3333, 0.6667, 0.4313], ["N", 0.3333, 0.1667, 0.4313], ["N", 0.5, 0.5, 0.4313], ["N", 0.6667, 0.8333, 0.4313], ["N", 0.5, 0.0, 0.4313], ["N", 0.6667, 0.3333, 0.4313], ["N", 0.8333, 0.6667, 0.4313], ["N", 0.8333, 0.1667, 0.4313], ["Ga", 0.0, 0.5, 0.3883], ["Ga", 0.1667, 0.8333, 0.3883], ["Ga", 0.0, 0.0, 0.3883], ["Ga", 0.1667, 0.3333, 0.3883], ["Ga", 0.3333, 0.6667, 0.3883], ["Ga", 0.3333, 0.1667, 0.3883], ["Ga", 0.5, 0.5, 0.3883], ["Ga", 0.6667, 0.8333, 0.3883], ["Ga", 0.5, 0.0, 0.3883], ["Ga", 0.6667, 0.3333, 0.3883], ["Ga", 0.8333, 0.6667, 0.3883], ["Ga", 0.8333, 0.1667, 0.3883], ["N", 0.1667, 0.6667, 0.3742], ["N", 0.3333, 1.0, 0.3742], ["N", 0.1667, 0.1667, 0.3742], ["N", 0.3333, 0.5, 0.3742], ["N", 0.5, 0.8333, 0.3742], ["N", 0.5, 0.3333, 0.3742], ["N", 0.6667, 0.6667, 0.3742], ["N", 0.8333, 1.0, 0.3742], ["N", 0.6667, 0.1667, 0.3742], ["N", 0.8333, 0.5, 0.3742], ["N", 0.0, 0.8333, 0.3742], ["N", 1.0, 0.3333, 0.3742], ["H", 0.3333, 1.0, 0.3518], ["H", 0.1667, 0.1667, 0.3518], ["H", 0.3333, 0.5, 0.3518], ["H", 0.5, 0.8333, 0.3518], ["H", 0.6667, 0.6667, 0.3518], ["H", 0.6667, 0.1667, 0.3518], ["H", 0.8333, 0.5, 0.3518], ["H", 0.0, 0.8333, 0.3518], ["H", 1.0, 0.3333, 0.3518], ["Ga", 0.0066, 0.5005, 0.9985], ["Ga", 0.1698, 0.8341, 0.9993], ["Ga", 0.0006, 0.9972, 0.001], ["Ga", 0.1673, 0.3339, 0.0018], ["Ga", 0.3391, 0.6676, 0.9974], ["Ga", 0.3313, 0.1668, 0.0015], ["Ga", 0.5044, 0.5026, 0.0007], ["Ga", 0.6679, 0.8397, 0.9977], ["Ga", 0.498, 0.9971, 0.9985], ["Ga", 0.6667, 0.3314, 0.0093], ["Ga", 0.8327, 0.6671, 0.9988], ["Ga", 0.8377, 0.1686, 0.9988], ["N", 0.1707, 0.6673, 0.0129], ["N", 0.335, 0.0018, 0.014], ["N", 0.1646, 0.1654, 0.015], ["N", 0.336, 0.4997, 0.0139], ["N", 0.501, 0.8343, 0.0136], ["N", 0.5007, 0.3341, 0.0153], ["N", 0.6688, 0.6715, 0.0132], ["N", 0.835, 0.0018, 0.0135], ["N", 0.6688, 0.1642, 0.0135], ["N", 0.836, 0.5001, 0.0133], ["N", 0.0003, 0.8306, 0.0139], ["N", 0.0003, 0.3335, 0.0143], ["Ga", 0.1681, 0.6671, 0.0562], ["Ga", 0.3335, 0.9996, 0.0569], ["Ga", 0.1658, 0.1663, 0.0577], ["Ga", 0.3336, 0.5009, 0.0569], ["Ga", 0.5, 0.8327, 0.0564], ["Ga", 0.498, 0.3336, 0.0586], ["Ga", 0.6674, 0.6684, 0.0565], ["Ga", 0.8332, 0.9997, 0.0567], ["Ga", 0.6668, 0.1633, 0.0577], ["Ga", 0.8366, 0.5029, 0.0576], ["Ga", 0.0006, 0.8332, 0.0569], ["Ga", 0.9997, 0.3333, 0.0571], ["N", 0.0, 0.5, 0.0711], ["N", 0.1667, 0.8333, 0.0711], ["N", 0.0, 0.0, 0.0711], ["N", 0.1667, 0.3333, 0.0711], ["N", 0.3333, 0.6667, 0.0711], ["N", 0.3333, 0.1667, 0.0711], ["N", 0.5, 0.5, 0.0711], ["N", 0.6667, 0.8333, 0.0711], ["N", 0.5, 0.0, 0.0711], ["N", 0.6667, 0.3333, 0.0711], ["N", 0.8333, 0.6667, 0.0711], ["N", 0.8333, 0.1667, 0.0711], ["Ga", 0.0, 0.5, 0.1141], ["Ga", 0.1667, 0.8333, 0.1141], ["Ga", 0.0, 0.0, 0.1141], ["Ga", 0.1667, 0.3333, 0.1141], ["Ga", 0.3333, 0.6667, 0.1141], ["Ga", 0.3333, 0.1667, 0.1141], ["Ga", 0.5, 0.5, 0.1141], ["Ga", 0.6667, 0.8333, 0.1141], ["Ga", 0.5, 0.0, 0.1141], ["Ga", 0.6667, 0.3333, 0.1141], ["Ga", 0.8333, 0.6667, 0.1141], ["Ga", 0.8333, 0.1667, 0.1141], ["N", 0.1667, 0.6667, 0.1282], ["N", 0.3333, 1.0, 0.1282], ["N", 0.1667, 0.1667, 0.1282], ["N", 0.3333, 0.5, 0.1282], ["N", 0.5, 0.8333, 0.1282], ["N", 0.5, 0.3333, 0.1282], ["N", 0.6667, 0.6667, 0.1282], ["N", 0.8333, 1.0, 0.1282], ["N", 0.6667, 0.1667, 0.1282], ["N", 0.8333, 0.5, 0.1282], ["N", 0.0, 0.8333, 0.1282], ["N", 1.0, 0.3333, 0.1282], ["Ga", 0.1667, 0.6667, 0.1712], ["Ga", 0.3333, 1.0, 0.1712], ["Ga", 0.1667, 0.1667, 0.1712], ["Ga", 0.3333, 0.5, 0.1712], ["Ga", 0.5, 0.8333, 0.1712], ["Ga", 0.5, 0.3333, 0.1712], ["Ga", 0.6667, 0.6667, 0.1712], ["Ga", 0.8333, 1.0, 0.1712], ["Ga", 0.6667, 0.1667, 0.1712], ["Ga", 0.8333, 0.5, 0.1712], ["Ga", 0.0, 0.8333, 0.1712], ["Ga", 1.0, 0.3333, 0.1712], ["N", 0.0, 0.5, 0.1853], ["N", 0.1667, 0.8333, 0.1853], ["N", 0.0, 0.0, 0.1853], ["N", 0.1667, 0.3333, 0.1853], ["N", 0.3333, 0.6667, 0.1853], ["N", 0.3333, 0.1667, 0.1853], ["N", 0.5, 0.5, 0.1853], ["N", 0.6667, 0.8333, 0.1853], ["N", 0.5, 0.0, 0.1853], ["N", 0.6667, 0.3333, 0.1853], ["N", 0.8333, 0.6667, 0.1853], ["N", 0.8333, 0.1667, 0.1853], ["Ga", 0.0, 0.5, 0.2283], ["Ga", 0.1667, 0.8333, 0.2283], ["Ga", 0.0, 0.0, 0.2283], ["Ga", 0.1667, 0.3333, 0.2283], ["Ga", 0.3333, 0.6667, 0.2283], ["Ga", 0.3333, 0.1667, 0.2283], ["Ga", 0.5, 0.5, 0.2283], ["Ga", 0.6667, 0.8333, 0.2283], ["Ga", 0.5, 0.0, 0.2283], ["Ga", 0.6667, 0.3333, 0.2283], ["Ga", 0.8333, 0.6667, 0.2283], ["Ga", 0.8333, 0.1667, 0.2283], ["N", 0.1667, 0.6667, 0.2424], ["N", 0.3333, 1.0, 0.2424], ["N", 0.1667, 0.1667, 0.2424], ["N", 0.3333, 0.5, 0.2424], ["N", 0.5, 0.8333, 0.2424], ["N", 0.5, 0.3333, 0.2424], ["N", 0.6667, 0.6667, 0.2424], ["N", 0.8333, 1.0, 0.2424], ["N", 0.6667, 0.1667, 0.2424], ["N", 0.8333, 0.5, 0.2424], ["N", 0.0, 0.8333, 0.2424], ["N", 1.0, 0.3333, 0.2424], ["H", 0.3333, 1.0, 0.2648], ["H", 0.1667, 0.1667, 0.2648], ["H", 0.3333, 0.5, 0.2648], ["H", 0.5, 0.8333, 0.2648], ["H", 0.6667, 0.6667, 0.2648], ["H", 0.6667, 0.1667, 0.2648], ["H", 0.8333, 0.5, 0.2648], ["H", 0.0, 0.8333, 0.2648], ["H", 1.0, 0.3333, 0.2648], ["O", 0.3444, 0.1011, 0.7687], ["O", 0.1617, 0.3254, 0.9603], ["O", 0.1052, 0.0868, 0.7293], ["Zr", 0.9975, 0.6805, 0.6861], ["O", 0.4166, 0.9125, 0.8185], ["O", 0.4974, 0.4936, 0.6564], ["O", 0.8788, 0.0823, 0.9017], ["O", 0.0042, 0.4867, 0.9585], ["O", 0.3303, 0.1276, 0.656], ["O", 0.1427, 0.2698, 0.9036], ["Zr", 0.056, 0.1706, 0.8093], ["Zr", 0.0718, 0.4714, 0.7442], ["O", 0.9189, 0.317, 0.7164], ["O", 0.6647, 0.2648, 0.761], ["Zr", 0.9694, 0.6117, 0.8703], ["O", 0.9621, 0.9883, 0.7843], ["La", 0.9028, 0.7367, 0.8058], ["La", 0.2098, 0.8435, 0.7517], ["O", 0.512, 0.9805, 0.6557], ["O", 0.327, 0.2609, 0.7036], ["O", 0.1367, 0.8325, 0.6591], ["O", 0.3218, 0.0044, 0.7072], ["La", 0.4437, 0.7007, 0.7494], ["O", 0.6712, 0.8631, 0.9574], ["Zr", 0.1664, 0.0359, 0.6886], ["Zr", 0.4834, 0.1081, 0.6805], ["O", 0.1826, 0.1678, 0.8419], ["O", 0.5041, 0.4129, 0.7558], ["O", 0.7848, 0.0007, 0.7347], ["Zr", 0.3413, 0.3598, 0.9372], ["O", 0.4867, 0.364, 0.8529], ["O", 0.8305, 0.6568, 0.9586], ["Zr", 0.729, 0.4868, 0.7523], ["O", 0.1395, 0.9608, 0.9041], ["O", 0.4939, 0.689, 0.7967], ["Zr", 0.3071, 0.2409, 0.7505], ["O", 0.2423, 0.4598, 0.7267], ["O", 0.8343, 0.7858, 0.908], ["Zr", 0.9403, 0.2454, 0.87], ["O", 0.1057, 0.633, 0.7154], ["La", 0.6532, 0.0247, 0.9219], ["O", 0.7337, 0.7634, 0.8359], ["Zr", 0.4996, 0.0732, 0.7886], ["O", 0.6367, 0.229, 0.9149], ["Zr", 0.5881, 0.2601, 0.87], ["O", 0.3263, 0.4875, 0.8428], ["La", 0.3583, 0.057, 0.9277], ["O", 0.9767, 0.7958, 0.8566], ["O", 0.8425, 0.2083, 0.655], ["Zr", 0.6689, 0.6589, 0.6788], ["O", 0.1397, 0.8427, 0.8004], ["O", 0.2352, 0.2956, 0.7852], ["La", 0.1878, 0.5828, 0.9232], ["O", 0.3303, 0.1953, 0.962], ["O", 0.9582, 0.282, 0.772], ["Zr", 0.8433, 0.8829, 0.8701], ["O", 0.0146, 0.0268, 0.6601], ["O", 0.3806, 0.5122, 0.9065], ["O", 0.2186, 0.6252, 0.771], ["O", 0.7537, 0.2118, 0.8599], ["Zr", 0.7785, 0.1699, 0.7481], ["La", 0.6088, 0.6852, 0.9261], ["La", 0.2219, 0.6117, 0.8237], ["O", 0.9948, 0.4291, 0.8901], ["O", 0.5026, 0.0085, 0.9587], ["O", 0.0039, 0.9955, 0.9591], ["O", 0.9179, 0.5079, 0.7631], ["O", 0.1911, 0.7161, 0.8661], ["O", 0.795, 0.8257, 0.7022], ["La", 0.2355, 0.9469, 0.8485], ["O", 0.8932, 0.0556, 0.8426], ["La", 0.8074, 0.4463, 0.932], ["O", 0.3992, 0.2752, 0.905], ["La", 0.8168, 0.3446, 0.8088], ["O", 0.6911, 0.074, 0.79], ["O", 0.0081, 0.657, 0.9145], ["Zr", 0.8158, 0.345, 0.6824], ["O", 0.4358, 0.0591, 0.8777], ["O", 0.3523, 0.6557, 0.9577], ["O", 0.0315, 0.3277, 0.8305], ["O", 0.7933, 0.5069, 0.7057], ["La", 0.6195, 0.8963, 0.8275], ["La", 0.763, 0.0038, 0.6816], ["O", 0.5688, 0.2129, 0.8228], ["O", 0.7165, 0.5024, 0.7975], ["Zr", 0.0046, 0.1534, 0.9374], ["Zr", 0.0077, 0.8251, 0.9333], ["O", 0.9721, 0.5078, 0.6585], ["O", 0.6367, 0.2952, 0.6577], ["O", 0.6493, 0.7986, 0.6538], ["O", 0.1989, 0.3858, 0.6572], ["O", 0.8509, 0.1719, 0.9574], ["O", 0.8157, 0.7098, 0.7555], ["O", 0.8325, 0.6624, 0.6561], ["O", 0.0368, 0.8449, 0.7135], ["O", 0.1725, 0.8515, 0.9591], ["Zr", 0.9117, 0.9128, 0.7406], ["Zr", 0.3325, 0.4334, 0.6896], ["O", 0.7632, 0.4676, 0.8805], ["O", 0.5066, 0.6123, 0.7067], ["O", 0.5141, 0.4906, 0.9599], ["O", 0.661, 0.1504, 0.7045], ["Zr", 0.307, 0.3385, 0.8702], ["La", 0.497, 0.4803, 0.8089], ["O", 0.9763, 0.5589, 0.8282], ["O", 0.6467, 0.8534, 0.8833], ["O", 0.4441, 0.9114, 0.755]]}, "structure_after_r2scan": {"lattice_angstrom": [[9.567, 5.524, 0.0], [-9.567, 5.524, 0.0], [0.0, 0.0, 45.505]], "sites_fractional": [["Ga", 0.9969, 0.499, 0.6185], ["Ga", 0.1651, 0.8382, 0.6195], ["Ga", 0.0029, 0.0044, 0.6196], ["Ga", 0.1684, 0.3375, 0.6189], ["Ga", 0.3321, 0.6657, 0.6095], ["Ga", 0.3326, 0.1633, 0.617], ["Ga", 0.4993, 0.4978, 0.6161], ["Ga", 0.6662, 0.8299, 0.6148], ["Ga", 0.4999, 0.9971, 0.6156], ["Ga", 0.6616, 0.3292, 0.6175], ["Ga", 0.8351, 0.6663, 0.6163], ["Ga", 0.8351, 0.1752, 0.6151], ["N", 0.1644, 0.6686, 0.6043], ["N", 0.3318, 0.9958, 0.6023], ["N", 0.168, 0.1702, 0.6038], ["N", 0.3345, 0.5005, 0.6017], ["N", 0.5004, 0.8315, 0.6014], ["N", 0.4977, 0.3308, 0.6026], ["N", 0.6672, 0.6641, 0.6018], ["N", 0.8345, 0.0032, 0.6038], ["N", 0.6643, 0.1658, 0.6016], ["N", 0.8303, 0.4962, 0.6029], ["N", 0.0001, 0.8371, 0.6032], ["N", 0.0053, 0.3397, 0.6025], ["Ga", 0.164, 0.6672, 0.5597], ["Ga", 0.3326, 0.9992, 0.5599], ["Ga", 0.1667, 0.167, 0.5606], ["Ga", 0.3333, 0.498, 0.5588], ["Ga", 0.5015, 0.8347, 0.5584], ["Ga", 0.4998, 0.3325, 0.5599], ["Ga", 0.667, 0.6658, 0.5594], ["Ga", 0.8349, 0.0011, 0.5602], ["Ga", 0.6664, 0.1672, 0.5593], ["Ga", 0.8324, 0.499, 0.5601], ["Ga", 0.0001, 0.8346, 0.5604], ["Ga", 0.0017, 0.3349, 0.5599], ["N", 0.0, 0.5, 0.5454], ["N", 0.1667, 0.8333, 0.5454], ["N", 0.0, 0.0, 0.5454], ["N", 0.1667, 0.3333, 0.5454], ["N", 0.3333, 0.6667, 0.5454], ["N", 0.3333, 0.1667, 0.5454], ["N", 0.5, 0.5, 0.5454], ["N", 0.6667, 0.8333, 0.5454], ["N", 0.5, 0.0, 0.5454], ["N", 0.6667, 0.3333, 0.5454], ["N", 0.8333, 0.6667, 0.5454], ["N", 0.8333, 0.1667, 0.5454], ["Ga", 0.0, 0.5, 0.5024], ["Ga", 0.1667, 0.8333, 0.5024], ["Ga", 0.0, 0.0, 0.5024], ["Ga", 0.1667, 0.3333, 0.5024], ["Ga", 0.3333, 0.6667, 0.5024], ["Ga", 0.3333, 0.1667, 0.5024], ["Ga", 0.5, 0.5, 0.5024], ["Ga", 0.6667, 0.8333, 0.5024], ["Ga", 0.5, 0.0, 0.5024], ["Ga", 0.6667, 0.3333, 0.5024], ["Ga", 0.8333, 0.6667, 0.5024], ["Ga", 0.8333, 0.1667, 0.5024], ["N", 0.1667, 0.6667, 0.4884], ["N", 0.3333, 1.0, 0.4884], ["N", 0.1667, 0.1667, 0.4884], ["N", 0.3333, 0.5, 0.4884], ["N", 0.5, 0.8333, 0.4884], ["N", 0.5, 0.3333, 0.4884], ["N", 0.6667, 0.6667, 0.4884], ["N", 0.8333, 1.0, 0.4884], ["N", 0.6667, 0.1667, 0.4884], ["N", 0.8333, 0.5, 0.4884], ["N", 0.0, 0.8333, 0.4884], ["N", 1.0, 0.3333, 0.4884], ["Ga", 0.1667, 0.6667, 0.4454], ["Ga", 0.3333, 1.0, 0.4454], ["Ga", 0.1667, 0.1667, 0.4454], ["Ga", 0.3333, 0.5, 0.4454], ["Ga", 0.5, 0.8333, 0.4454], ["Ga", 0.5, 0.3333, 0.4454], ["Ga", 0.6667, 0.6667, 0.4454], ["Ga", 0.8333, 1.0, 0.4454], ["Ga", 0.6667, 0.1667, 0.4454], ["Ga", 0.8333, 0.5, 0.4454], ["Ga", 0.0, 0.8333, 0.4454], ["Ga", 1.0, 0.3333, 0.4454], ["N", 0.0, 0.5, 0.4313], ["N", 0.1667, 0.8333, 0.4313], ["N", 0.0, 0.0, 0.4313], ["N", 0.1667, 0.3333, 0.4313], ["N", 0.3333, 0.6667, 0.4313], ["N", 0.3333, 0.1667, 0.4313], ["N", 0.5, 0.5, 0.4313], ["N", 0.6667, 0.8333, 0.4313], ["N", 0.5, 0.0, 0.4313], ["N", 0.6667, 0.3333, 0.4313], ["N", 0.8333, 0.6667, 0.4313], ["N", 0.8333, 0.1667, 0.4313], ["Ga", 0.0, 0.5, 0.3883], ["Ga", 0.1667, 0.8333, 0.3883], ["Ga", 0.0, 0.0, 0.3883], ["Ga", 0.1667, 0.3333, 0.3883], ["Ga", 0.3333, 0.6667, 0.3883], ["Ga", 0.3333, 0.1667, 0.3883], ["Ga", 0.5, 0.5, 0.3883], ["Ga", 0.6667, 0.8333, 0.3883], ["Ga", 0.5, 0.0, 0.3883], ["Ga", 0.6667, 0.3333, 0.3883], ["Ga", 0.8333, 0.6667, 0.3883], ["Ga", 0.8333, 0.1667, 0.3883], ["N", 0.1667, 0.6667, 0.3742], ["N", 0.3333, 1.0, 0.3742], ["N", 0.1667, 0.1667, 0.3742], ["N", 0.3333, 0.5, 0.3742], ["N", 0.5, 0.8333, 0.3742], ["N", 0.5, 0.3333, 0.3742], ["N", 0.6667, 0.6667, 0.3742], ["N", 0.8333, 1.0, 0.3742], ["N", 0.6667, 0.1667, 0.3742], ["N", 0.8333, 0.5, 0.3742], ["N", 0.0, 0.8333, 0.3742], ["N", 1.0, 0.3333, 0.3742], ["H", 0.3333, 1.0, 0.3518], ["H", 0.1667, 0.1667, 0.3518], ["H", 0.3333, 0.5, 0.3518], ["H", 0.5, 0.8333, 0.3518], ["H", 0.6667, 0.6667, 0.3518], ["H", 0.6667, 0.1667, 0.3518], ["H", 0.8333, 0.5, 0.3518], ["H", 0.0, 0.8333, 0.3518], ["H", 1.0, 0.3333, 0.3518], ["Ga", 0.003, 0.4985, 0.9976], ["Ga", 0.1687, 0.8356, 0.9986], ["Ga", 0.9973, 0.9957, 0.0027], ["Ga", 0.1653, 0.3305, 0.0008], ["Ga", 0.3367, 0.6631, 0.9963], ["Ga", 0.332, 0.1666, 0.0022], ["Ga", 0.5081, 0.5038, 0.0003], ["Ga", 0.6667, 0.8392, 0.9976], ["Ga", 0.4965, 0.9959, 0.9977], ["Ga", 0.6669, 0.33, 0.0087], ["Ga", 0.8332, 0.6675, 0.0007], ["Ga", 0.8403, 0.1659, 0.9969], ["N", 0.1693, 0.6666, 0.0119], ["N", 0.3347, 0.0008, 0.0142], ["N", 0.1643, 0.1647, 0.0153], ["N", 0.3358, 0.4961, 0.0134], ["N", 0.4973, 0.8315, 0.0131], ["N", 0.5024, 0.3348, 0.0155], ["N", 0.6689, 0.6724, 0.0138], ["N", 0.8317, 0.0006, 0.0144], ["N", 0.6699, 0.1629, 0.0126], ["N", 0.8355, 0.4992, 0.0139], ["N", 0.0012, 0.8304, 0.015], ["N", 0.0002, 0.3327, 0.0136], ["Ga", 0.1679, 0.6671, 0.0555], ["Ga", 0.3334, 0.9991, 0.0567], ["Ga", 0.1659, 0.1667, 0.0576], ["Ga", 0.3334, 0.5003, 0.0564], ["Ga", 0.4993, 0.8323, 0.0558], ["Ga", 0.4985, 0.3339, 0.0584], ["Ga", 0.667, 0.6686, 0.0566], ["Ga", 0.8322, 0.9997, 0.0567], ["Ga", 0.6672, 0.1628, 0.057], ["Ga", 0.8363, 0.5023, 0.0576], ["Ga", 0.001, 0.8331, 0.0573], ["Ga", 0.9996, 0.3329, 0.0564], ["N", 0.0, 0.5, 0.0711], ["N", 0.1667, 0.8333, 0.0711], ["N", 0.0, 0.0, 0.0711], ["N", 0.1667, 0.3333, 0.0711], ["N", 0.3333, 0.6667, 0.0711], ["N", 0.3333, 0.1667, 0.0711], ["N", 0.5, 0.5, 0.0711], ["N", 0.6667, 0.8333, 0.0711], ["N", 0.5, 0.0, 0.0711], ["N", 0.6667, 0.3333, 0.0711], ["N", 0.8333, 0.6667, 0.0711], ["N", 0.8333, 0.1667, 0.0711], ["Ga", 0.0, 0.5, 0.1141], ["Ga", 0.1667, 0.8333, 0.1141], ["Ga", 0.0, 0.0, 0.1141], ["Ga", 0.1667, 0.3333, 0.1141], ["Ga", 0.3333, 0.6667, 0.1141], ["Ga", 0.3333, 0.1667, 0.1141], ["Ga", 0.5, 0.5, 0.1141], ["Ga", 0.6667, 0.8333, 0.1141], ["Ga", 0.5, 0.0, 0.1141], ["Ga", 0.6667, 0.3333, 0.1141], ["Ga", 0.8333, 0.6667, 0.1141], ["Ga", 0.8333, 0.1667, 0.1141], ["N", 0.1667, 0.6667, 0.1282], ["N", 0.3333, 1.0, 0.1282], ["N", 0.1667, 0.1667, 0.1282], ["N", 0.3333, 0.5, 0.1282], ["N", 0.5, 0.8333, 0.1282], ["N", 0.5, 0.3333, 0.1282], ["N", 0.6667, 0.6667, 0.1282], ["N", 0.8333, 1.0, 0.1282], ["N", 0.6667, 0.1667, 0.1282], ["N", 0.8333, 0.5, 0.1282], ["N", 0.0, 0.8333, 0.1282], ["N", 1.0, 0.3333, 0.1282], ["Ga", 0.1667, 0.6667, 0.1712], ["Ga", 0.3333, 1.0, 0.1712], ["Ga", 0.1667, 0.1667, 0.1712], ["Ga", 0.3333, 0.5, 0.1712], ["Ga", 0.5, 0.8333, 0.1712], ["Ga", 0.5, 0.3333, 0.1712], ["Ga", 0.6667, 0.6667, 0.1712], ["Ga", 0.8333, 1.0, 0.1712], ["Ga", 0.6667, 0.1667, 0.1712], ["Ga", 0.8333, 0.5, 0.1712], ["Ga", 0.0, 0.8333, 0.1712], ["Ga", 1.0, 0.3333, 0.1712], ["N", 0.0, 0.5, 0.1853], ["N", 0.1667, 0.8333, 0.1853], ["N", 0.0, 0.0, 0.1853], ["N", 0.1667, 0.3333, 0.1853], ["N", 0.3333, 0.6667, 0.1853], ["N", 0.3333, 0.1667, 0.1853], ["N", 0.5, 0.5, 0.1853], ["N", 0.6667, 0.8333, 0.1853], ["N", 0.5, 0.0, 0.1853], ["N", 0.6667, 0.3333, 0.1853], ["N", 0.8333, 0.6667, 0.1853], ["N", 0.8333, 0.1667, 0.1853], ["Ga", 0.0, 0.5, 0.2283], ["Ga", 0.1667, 0.8333, 0.2283], ["Ga", 0.0, 0.0, 0.2283], ["Ga", 0.1667, 0.3333, 0.2283], ["Ga", 0.3333, 0.6667, 0.2283], ["Ga", 0.3333, 0.1667, 0.2283], ["Ga", 0.5, 0.5, 0.2283], ["Ga", 0.6667, 0.8333, 0.2283], ["Ga", 0.5, 0.0, 0.2283], ["Ga", 0.6667, 0.3333, 0.2283], ["Ga", 0.8333, 0.6667, 0.2283], ["Ga", 0.8333, 0.1667, 0.2283], ["N", 0.1667, 0.6667, 0.2424], ["N", 0.3333, 1.0, 0.2424], ["N", 0.1667, 0.1667, 0.2424], ["N", 0.3333, 0.5, 0.2424], ["N", 0.5, 0.8333, 0.2424], ["N", 0.5, 0.3333, 0.2424], ["N", 0.6667, 0.6667, 0.2424], ["N", 0.8333, 1.0, 0.2424], ["N", 0.6667, 0.1667, 0.2424], ["N", 0.8333, 0.5, 0.2424], ["N", 0.0, 0.8333, 0.2424], ["N", 1.0, 0.3333, 0.2424], ["H", 0.3333, 1.0, 0.2648], ["H", 0.1667, 0.1667, 0.2648], ["H", 0.3333, 0.5, 0.2648], ["H", 0.5, 0.8333, 0.2648], ["H", 0.6667, 0.6667, 0.2648], ["H", 0.6667, 0.1667, 0.2648], ["H", 0.8333, 0.5, 0.2648], ["H", 0.0, 0.8333, 0.2648], ["H", 1.0, 0.3333, 0.2648], ["O", 0.3464, 0.0975, 0.7713], ["O", 0.1578, 0.3127, 0.9593], ["O", 0.1083, 0.0878, 0.7289], ["Zr", 0.998, 0.6808, 0.687], ["O", 0.4225, 0.9133, 0.8184], ["O", 0.4986, 0.5023, 0.6562], ["O", 0.8734, 0.0752, 0.9009], ["O", 0.9895, 0.4788, 0.9578], ["O", 0.3349, 0.1292, 0.6563], ["O", 0.1179, 0.2917, 0.8991], ["Zr", 0.0578, 0.1773, 0.8087], ["Zr", 0.0785, 0.4711, 0.7443], ["O", 0.9264, 0.3133, 0.7161], ["O", 0.6689, 0.2621, 0.7618], ["Zr", 0.9795, 0.6205, 0.8705], ["O", 0.9679, 0.9904, 0.7852], ["La", 0.901, 0.7385, 0.8074], ["La", 0.2153, 0.8397, 0.7514], ["O", 0.5052, 0.9783, 0.6555], ["O", 0.3304, 0.2622, 0.7035], ["O", 0.1384, 0.8359, 0.6596], ["O", 0.3293, 0.0134, 0.7083], ["La", 0.4578, 0.7031, 0.7513], ["O", 0.6583, 0.8566, 0.9578], ["Zr", 0.1725, 0.0362, 0.6888], ["Zr", 0.4906, 0.11, 0.6809], ["O", 0.187, 0.1715, 0.841], ["O", 0.5088, 0.4064, 0.7557], ["O", 0.7912, 0.0002, 0.7356], ["Zr", 0.3474, 0.3705, 0.9403], ["O", 0.4823, 0.3635, 0.8566], ["O", 0.8354, 0.6603, 0.9608], ["Zr", 0.7337, 0.4884, 0.753], ["O", 0.0719, 0.9998, 0.9101], ["O", 0.5092, 0.686, 0.7981], ["Zr", 0.3121, 0.2361, 0.7503], ["O", 0.2448, 0.4568, 0.7269], ["O", 0.8166, 0.7605, 0.9069], ["Zr", 0.9423, 0.2483, 0.8703], ["O", 0.1064, 0.6318, 0.7156], ["La", 0.6607, 0.041, 0.9224], ["O", 0.7564, 0.7822, 0.8404], ["Zr", 0.5105, 0.0739, 0.7876], ["O", 0.6232, 0.2369, 0.9155], ["Zr", 0.5905, 0.2607, 0.869], ["O", 0.3245, 0.488, 0.8426], ["La", 0.3471, 0.0572, 0.9273], ["O", 0.0046, 0.8192, 0.858], ["O", 0.8458, 0.2125, 0.6545], ["Zr", 0.6699, 0.6657, 0.6791], ["O", 0.1393, 0.8319, 0.7993], ["O", 0.2419, 0.2931, 0.785], ["La", 0.1719, 0.5572, 0.9213], ["O", 0.3399, 0.2016, 0.9632], ["O", 0.9674, 0.2836, 0.7723], ["Zr", 0.876, 0.9001, 0.8735], ["O", 0.0167, 0.0286, 0.6602], ["O", 0.3735, 0.5056, 0.9065], ["O", 0.2276, 0.627, 0.7705], ["O", 0.745, 0.2005, 0.862], ["Zr", 0.7861, 0.1711, 0.7487], ["La", 0.5922, 0.6961, 0.9224], ["La", 0.2318, 0.623, 0.8236], ["O", 0.977, 0.4326, 0.8896], ["O", 0.492, 0.0094, 0.9581], ["O", 0.9846, 0.9823, 0.9627], ["O", 0.9189, 0.5008, 0.7635], ["O", 0.1954, 0.7077, 0.8681], ["O", 0.804, 0.8249, 0.7031], ["La", 0.2503, 0.9664, 0.8411], ["O", 0.9029, 0.0645, 0.8437], ["La", 0.8001, 0.4581, 0.9298], ["O", 0.3509, 0.2561, 0.9077], ["La", 0.8231, 0.3512, 0.8092], ["O", 0.7025, 0.0795, 0.7911], ["O", 0.0147, 0.6724, 0.915], ["Zr", 0.8209, 0.3465, 0.6832], ["O", 0.4208, 0.0675, 0.8778], ["O", 0.3398, 0.6293, 0.9572], ["O", 0.03, 0.3323, 0.8307], ["O", 0.8008, 0.5067, 0.7064], ["La", 0.634, 0.9029, 0.831], ["La", 0.7978, 0.0188, 0.6824], ["O", 0.5643, 0.2136, 0.8228], ["O", 0.719, 0.5041, 0.798], ["Zr", 0.014, 0.1355, 0.9333], ["Zr", 0.9874, 0.8209, 0.9361], ["O", 0.9756, 0.5105, 0.6587], ["O", 0.6412, 0.2974, 0.6581], ["O", 0.66, 0.8137, 0.655], ["O", 0.1984, 0.3822, 0.6576], ["O", 0.8572, 0.1585, 0.9562], ["O", 0.8221, 0.7102, 0.7565], ["O", 0.8315, 0.6626, 0.6566], ["O", 0.0452, 0.8468, 0.7143], ["O", 0.167, 0.8624, 0.9588], ["Zr", 0.9184, 0.9134, 0.7419], ["Zr", 0.3345, 0.4336, 0.69], ["O", 0.765, 0.4721, 0.8781], ["O", 0.5109, 0.6115, 0.7077], ["O", 0.5296, 0.4969, 0.9596], ["O", 0.6687, 0.1526, 0.7047], ["Zr", 0.2984, 0.3401, 0.8708], ["La", 0.4902, 0.4639, 0.8094], ["O", 0.9805, 0.5679, 0.8284], ["O", 0.6355, 0.8643, 0.8853], ["O", 0.4547, 0.9143, 0.7553]]}, "definitions": "The barrier for holes is the channel's valence edge less the insulator's, and that for electrons is the insulator's conduction edge less the channel's. By our own rule, the glass's valence edge passes over one filled level for every 20 anions, which in oxides usually puts it 0.2 to 0.7 eV under the highest, and with nitrogen can put it further. Its conduction edge passes over up to as many empty levels that are spread over fewer than ten atoms.", "run_times": ["r²SCAN and HSE06 on the channel's crystal (4 atoms): 11 s on 16 vCPUs (Intel Xeon).", "melt, quench and vibrations of the glass with PET-MAD, 6 runs (98 atoms): 708 to 824 s each on 4 vCPUs (Intel Xeon).", "r²SCAN relaxation of the glass in the DFT code, 6 runs (98 atoms): 171 to 575 s each on 16 vCPUs (AMD EPYC, Intel Xeon).", "levels of the glass in the DFT code, once with HSE06 and twice with dielectric-dependent PBE0, 6 runs (98 atoms): 228 to 655 s each on 16 vCPUs (AMD EPYC, Intel Xeon).", "melt and quench of the insulator on the channel with PET-MAD, 10 runs (275 atoms): 872 to 2,039 s each on 16 vCPUs (AMD EPYC, Intel Xeon).", "r²SCAN relaxation of the stack in the DFT code, 10 runs (365 atoms): 329 to 587 s each on 16 vCPUs (AMD EPYC)."]}